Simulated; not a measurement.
{"material": "AlN with Mg on 8.33% of the cation sites and Zr on 8.33% of the cation sites, as a (0001) film at -2% biaxial strain", "series": ["AlN with 4 Mg on cation sites and 4 X on cation sites, in a cell of 48 formula units, as a film at -2% strain: the element X changes", "AlN with 4 Mg on cation sites and 4 Zr on cation sites, in a cell of 48 formula units, as a film: the strain changes", "AlN with 4 X on cation sites and 4 Zr on cation sites, in a cell of 48 formula units, as a film at -2% strain: the element X changes", "AlN with n Mg on cation sites and n Zr on cation sites, in a cell of 48 formula units, as a film at -2% strain: the number n changes"], "method": "Plane-wave PAW DFT in our DFT code, with static nuclei, in a neutral periodic cell of 48 formula units, Al40Mg4Zr4N48. Structures were searched with the learned potential PET-MAD, which also proposed the steps, and relaxed on r²SCAN+rVV10's forces at the k-point (¼, ¼, ¼). Values in r²SCAN, PBEsol and LDA are each relaxed again in that functional, on its own lattice, and HSE06's are single points on the r²SCAN+rVV10 structures. Energies, gaps and charges are taken on four k-points that include Γ, after a search for lower electronic states, which also tries spin in the main method, and in the others if the gap is narrow. A gap is between the last filled and the first empty level there, a defect's included. The smooth cutoff is centred at 570 eV, or 510 eV in HSE06. The film is a bulk cell with no surfaces, whose plane is held at this strain from the same composition's stress-free wurtzite phase (positive is tensile). Its height is free. The cations are in one fixed quasi-random arrangement. Coordinations are Hoppe's effective ones, with their weighted bond lengths. The dopants' and vacancies' sites aren't searched again in the reversed state, so it can differ in energy. Uniform reversal is a climbing elastic band on which the columns of atoms along c are held in step. The atoms are otherwise free. A barrier is its top over the starting state. That top wasn't tested for a second unstable direction, so a lower way may lie beside it. The polarisation is half the charge that a reversal moves along c, by Berry phases. Those phases, and the images' and the reversed state's energies, are at (¼, ¼, ¼). The steepest slope is the field along c at which the band's own path would run downhill throughout. Nothing is relaxed in a field, so it only estimates the intrinsic coercive field. Real films switch by nuclei and moving walls, at lower fields. The free path holds no atoms, and its barrier depends on the cell's size. It was searched with PET-MAD, on which its way between the saddles rests. The other methods have only the saddle that is highest in the main one.", "known_errors": ["The checks against measurements give mean differences, for r²SCAN+rVV10 unless another method is named. Our marks were set beforehand. A value's is in brackets, and changes between compositions or stresses have to be within 50% of their size, with 80% going the right way.", "The polarisation, against the remanent one of AlScN, AlBN, AlYN, AlGdN, GaScN and ZnMgO films: 7% off on 15 values (mark 10%); the changes are 37% off; 6 of 6 go the right way. This met our marks.", "The steepest slope of a uniform reversal's energy against its polarisation, in stress-free cells, against alloy films' coercive fields: 4.0 times as large on 9 values (mark 50%). This missed our marks. In clamped AlScN it's 6 times. Films switch by nuclei and moving walls.", "That slope's relative changes, against those of coercive fields: the changes are 39% off; 12 of 14 go the right way. This met our marks.", "Barriers have no measured values. Other dopants weren't checked, nor the effects of vacancies.", "VASP's r²SCAN+rVV10 differs by 1% on 6 barriers (of 228 meV per formula unit on average).", "In undoped crystals, on 24 barriers (of 409 meV per formula unit on average), the differences from the RPA are 3% for r²SCAN+rVV10, 4% for r²SCAN, 8% for PBEsol, 4% for LDA and 2% for HSE06.", "The free path is searched twice, the second time harder, and the lower sound one is kept. ", "Our DFT code warns that the Berry phases' mesh is coarse, but 2×2×4 k-points changed 7 polarisations by 0.2% at most.", "Another quasi-random arrangement of the dopants changed 12 uniform barriers by 4% on average, and 19 meV per formula unit at most."], "starting_state": {"r²SCAN+rVV10": {"a_A": 3.111, "c_A": 5.077, "c_over_a": 1.632, "mean_u": 0.3795, "least_and_most_buckling_of_a_column_A": [0.39, 0.68], "volume_per_cation_site_A3": 21.27, "by_element": {"Al": {"coordination": 4.0, "bond_A": 1.879, "bader_charge_e": 2.5}, "Mg": {"coordination": 4.0, "bond_A": 2.031, "bader_charge_e": 1.69}, "Zr": {"coordination": 4.0, "bond_A": 2.04, "bader_charge_e": 2.28}, "N": {"coordination": 3.9, "bond_A": 1.897, "bader_charge_e": -2.41}}, "mean_stress_in_the_plane_GPa": -8.8}, "gap_eV": {"r²SCAN+rVV10": 3.01, "HSE06": 3.79}}, "uniform_reversal": {"by the layered hexagonal structure": {"motion": "Each buckled layer flattens, and buckles the other way.", "barrier_meV_per_formula_unit": {"r²SCAN+rVV10": 473.9, "r²SCAN": 475.3, "PBEsol": 436.2, "LDA": 446.2, "HSE06": 465.8}, "polarisation_uC_per_cm2": {"r²SCAN+rVV10": 134.8, "r²SCAN": 134.5, "PBEsol": 133.9, "LDA": 135.9}, "steepest_slope_as_a_field_there_and_back_MV_per_cm": {"r²SCAN+rVV10": [38.2, 37.8], "r²SCAN": [38.3, 37.8], "PBEsol": [35.3, 34.8], "LDA": [36.4, 35.9]}, "reversed_state's_energy_meV_per_formula_unit": {"r²SCAN+rVV10": 5.8, "r²SCAN": 5.8, "PBEsol": 5.9, "LDA": 5.8}, "r²SCAN+rVV10": {"anions'_mean_travel_against_the_cations_A": 1.221, "effective_charge_of_an_anion_over_that_travel_e": -2.93, "images": {"charge_switched_uC_per_cm2": [0.0, 7.3, 20.8, 42.2, 70.8, 102.3, 134.4, 165.6, 196.5, 224.7, 247.1, 261.4, 269.6], "energy_meV_per_formula_unit": [0.0, 20.5, 83.7, 189.9, 325.9, 434.5, 473.9, 436.7, 333.2, 201.1, 91.4, 26.9, 5.8], "largest_force_left_eV_per_A": 0.03}}, "top": {"r²SCAN+rVV10": {"a_A": 3.111, "c_A": 4.623, "c_over_a": 1.486, "mean_u": 0.4994, "least_and_most_buckling_of_a_column_A": [-0.01, 0.02], "volume_per_cation_site_A3": 19.37, "by_element": {"Al": {"coordination": 3.3, "bond_A": 1.791, "bader_charge_e": 2.52}, "Mg": {"coordination": 3.7, "bond_A": 1.94, "bader_charge_e": 1.69}, "Zr": {"coordination": 3.9, "bond_A": 1.99, "bader_charge_e": 2.29}, "N": {"coordination": 3.3, "bond_A": 1.811, "bader_charge_e": -2.43}}, "mean_stress_in_the_plane_GPa": -42.5}, "gap_eV": {"r²SCAN+rVV10": 2.1, "HSE06": 2.82}}}}, "lowest_free_path_found": {"search": "PET-MAD relaxed 10 paths, towards 1 reversed state. The one that was kept, by its r²SCAN+rVV10 top, began as the route by the layered hexagonal structure, taken by single columns. It has 20 high summits in PET-MAD, of which r²SCAN+rVV10 refined 1.", "barrier_meV_per_formula_unit": {"r²SCAN+rVV10": 89.7, "r²SCAN": 85.6, "PBEsol": 88.5, "LDA": 92.1, "HSE06": 86.0}, "r²SCAN+rVV10": {"barrier_eV_per_cell": 4.31, "barrier_over_the_lowest_uniform_one": 0.19, "columns_at_the_top": {"under a fifth of the way": 7, "on their way": 1, "over four fifths of the way": 16}}, "top": {"r²SCAN+rVV10": {"a_A": 3.111, "c_A": 5.172, "c_over_a": 1.663, "mean_u": 0.5432, "least_and_most_buckling_of_a_column_A": [-0.71, 0.74], "volume_per_cation_site_A3": 21.67, "by_element": {"Al": {"coordination": 3.9, "bond_A": 1.871, "bader_charge_e": 2.5}, "Mg": {"coordination": 3.8, "bond_A": 2.019, "bader_charge_e": 1.69}, "Zr": {"coordination": 4.0, "bond_A": 2.038, "bader_charge_e": 2.29}, "N": {"coordination": 3.8, "bond_A": 1.89, "bader_charge_e": -2.42}}, "mean_stress_in_the_plane_GPa": -9.5}, "gap_eV": {"r²SCAN+rVV10": 2.62, "HSE06": 3.41}}}, "changes": {"from": "AlN with Mg on 8.33% of the cation sites and Zr on 8.33% of the cation sites, as a (0001) film at 0% biaxial strain", "the barrier to uniform reversal by the layered hexagonal structure, in meV per formula unit": {"r²SCAN+rVV10": 150.2, "r²SCAN": 146.4, "PBEsol": 148.2, "LDA": 154.8, "HSE06": 147.6, "methods_agree_on_the_sign": "yes"}, "the barrier on the lowest free path found, in meV per formula unit": {"r²SCAN+rVV10": 7.4, "r²SCAN": 6.5, "PBEsol": 7.8, "LDA": 8.6, "HSE06": 6.0, "methods_agree_on_the_sign": "yes"}, "the polarisation that reverses by the layered hexagonal structure, in μC/cm²": {"r²SCAN+rVV10": 11.1, "r²SCAN": 10.8, "PBEsol": 11.4, "LDA": 11.9, "methods_agree_on_the_sign": "yes"}}, "r²SCAN+rVV10_structure_at_the_top_by_the_layered_hexagonal_structure": {"cell_A": [[9.332, 0.0, 0.0], [0.0, 10.776, 0.0], [0.0, 0.0, 9.247]], "fractional_positions": {"Al": "0.0055 0.9995 0.9706; 0.1671 0.2434 0.9667; 0.0004 0.1626 0.2169; 0.1675 0.4100 0.1987; 0.9914 0.9991 0.4699; 0.1580 0.2462 0.4726; 0.9988 0.1639 0.7233; 0.1634 0.4092 0.7366; 0.0028 0.5025 0.9539; 0.1671 0.7582 0.9412; 0.0044 0.6737 0.2134; 0.1661 0.9260 0.2424; 0.9980 0.5030 0.4883; 0.1620 0.7536 0.4961; 0.0001 0.6676 0.7258; 0.1646 0.9248 0.7000; 0.3295 0.0020 0.9686; 0.4965 0.2456 0.9508; 0.3319 0.1713 0.2356; 0.4992 0.4009 0.2025; 0.5097 0.2434 0.4882; 0.3306 0.1657 0.7053; 0.3347 0.4964 0.9536; 0.4966 0.7530 0.9401; 0.4963 0.9323 0.2226; 0.5012 0.7559 0.5004; 0.4999 0.9251 0.7183; 0.8350 0.2509 0.9554; 0.6642 0.1609 0.1985; 0.6718 0.9985 0.4715; 0.8306 0.2460 0.4863; 0.6688 0.1606 0.7391; 0.8376 0.4152 0.7216; 0.6674 0.5005 0.9449; 0.8363 0.7489 0.9546; 0.8363 0.9214 0.1989; 0.6715 0.5003 0.4989; 0.8357 0.7534 0.4882; 0.6701 0.6710 0.7214; 0.8348 0.9191 0.7404", "Mg": "0.3354 0.0044 0.4713; 0.5051 0.4104 0.7331; 0.3311 0.6668 0.7218; 0.6635 0.9967 0.9690", "Zr": "0.3243 0.6667 0.2117; 0.3345 0.4885 0.4847; 0.8393 0.4144 0.2240; 0.6643 0.6739 0.2231", "N": "0.9999 0.0016 0.2190; 0.1613 0.2479 0.2163; 0.9949 0.1643 0.4734; 0.1467 0.4086 0.4675; 0.9975 0.0012 0.7210; 0.1628 0.2465 0.7223; 0.9981 0.1664 0.9664; 0.1662 0.4131 0.9669; 0.0203 0.5120 0.2148; 0.1549 0.7651 0.2198; 0.9985 0.6659 0.4798; 0.1559 0.9167 0.4725; 0.0016 0.4995 0.7270; 0.1583 0.7586 0.7171; 0.0042 0.6673 0.9588; 0.1675 0.9185 0.9698; 0.3288 0.0078 0.2224; 0.5016 0.2407 0.2170; 0.3323 0.1844 0.4720; 0.5219 0.4072 0.4662; 0.3306 0.0017 0.7177; 0.5017 0.2363 0.7215; 0.3321 0.1672 0.9688; 0.5021 0.4152 0.9678; 0.3355 0.4805 0.2189; 0.4918 0.7702 0.2200; 0.3327 0.6756 0.4666; 0.5098 0.9156 0.4744; 0.3249 0.4914 0.7157; 0.5078 0.7552 0.7198; 0.3305 0.6638 0.9690; 0.4869 0.9128 0.9657; 0.6694 0.9979 0.2184; 0.8324 0.2361 0.2179; 0.6715 0.1624 0.4714; 0.8355 0.4158 0.4736; 0.6710 0.9979 0.7210; 0.8334 0.2510 0.7238; 0.6685 0.1752 0.9655; 0.8361 0.4192 0.9715; 0.6526 0.4931 0.2187; 0.8466 0.7574 0.2178; 0.6675 0.6663 0.4739; 0.8328 0.9135 0.4693; 0.6789 0.5060 0.7246; 0.8348 0.7516 0.7248; 0.6649 0.6677 0.9697; 0.8441 0.9119 0.9695"}}, "run_times": ["one route's r²SCAN+rVV10 relaxations and elastic bands in our DFT code, with starts and steps from PET-MAD (96 atoms): 654 s on 8 vCPUs (AMD EPYC 9755).", "a search for paths with PET-MAD, and its r²SCAN+rVV10 saddles in our DFT code, 2 runs (96 atoms): 2,789 to 5,999 s each on 16 vCPUs (AMD EPYC 9755, Intel Xeon 6975P-C).", "r²SCAN+rVV10 single points in our DFT code, with a search for lower electronic states and Bader charges (96 atoms): 384 s on 8 vCPUs (AMD EPYC 9755).", "the phases, bands and saddle relaxed again in r²SCAN, in our DFT code, with steps from PET-MAD (96 atoms): 378 s on 8 vCPUs (AMD EPYC 9755).", "r²SCAN single points in our DFT code, with a search for lower electronic states (96 atoms): 229 s on 8 vCPUs (AMD EPYC 9755).", "the phases, bands and saddle relaxed again in PBEsol, in our DFT code, with steps from PET-MAD (96 atoms): 403 s on 8 vCPUs (AMD EPYC 9755).", "PBEsol single points in our DFT code, with a search for lower electronic states (96 atoms): 49 s on 8 vCPUs (AMD EPYC 9755).", "the phases, bands and saddle relaxed again in LDA, in our DFT code, with steps from PET-MAD (96 atoms): 335 s on 8 vCPUs (AMD EPYC 9755).", "LDA single points in our DFT code, with a search for lower electronic states (96 atoms): 45 s on 8 vCPUs (AMD EPYC 9755).", "HSE06 single points in our DFT code, with a search for lower electronic states (96 atoms): 24 s on one H100.", "r²SCAN+rVV10 single points in our DFT code, with a search for lower electronic states and Berry phases (96 atoms): 383 s on 8 vCPUs (AMD EPYC 9755).", "r²SCAN single points in our DFT code, with a search for lower electronic states and Berry phases (96 atoms): 358 s on 8 vCPUs (AMD EPYC 9755).", "PBEsol single points in our DFT code, with a search for lower electronic states and Berry phases (96 atoms): 77 s on 8 vCPUs (AMD EPYC 9755).", "LDA single points in our DFT code, with a search for lower electronic states and Berry phases (96 atoms): 78 s on 8 vCPUs (AMD EPYC 9755)."]}